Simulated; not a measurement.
{"formula": "RbZn(SO4)Cl", "space_group": "P2_1/c", "property": "effective masses", "method": {"name": "r²SCAN without spin–orbit coupling or phonons, as the bare bands' conductivity masses, averaged over each edge's carriers at 300 K", "program": "The DFT code and BoltzTraP2 26.3.1", "known_error": "We have no test on bands as narrow as its holes', whose masses depend strongly on the functional, and whose real carriers often hop as small polarons, while in our tests the electrons' masses of 12 semiconductors were 8% off HSE06's."}, "notes": ["A carrier's mass is the harmonic mean over directions.", "The distance to the next band is the least at one k-point, among the states within 0.1 eV of the edge.", "A density-of-states mass gives the effective density of states at 300 K, and can lie under the conductivity mass where a band isn't parabolic.", "Values are capped at 50 mₑ. A heavier mass is only rough, and the interpolation's noise can make it far too light.", "Coordinates of k are in the reciprocal axes of the conventional cell.", "The remaining notes are on the crystal's structure and ground state.", "The gap in r²SCAN is typically 20 to 30% too narrow, by our tests."], "caution": "Some of these results are doubtful; see the notes after them.", "structure": {"cell": {"a": 7.265, "b": 9.65, "c": 8.388, "beta": 95.95}, "sites": [["Rb", "4e", 0.138, 0.0783, 0.3033], ["Zn", "4e", 0.4058, 0.696, 0.457], ["S", "4e", 0.3974, 0.0712, 0.7347], ["Cl", "4e", 0.1252, 0.6835, 0.5289], ["O", "4e", 0.2147, 0.0575, 0.6496], ["O", "4e", 0.3888, 0.1683, 0.8729], ["O", "4e", 0.4757, 0.5641, 0.2955], ["O", "4e", 0.465, 0.6234, 0.8712]], "relaxed_in": "r²SCAN", "starting_structure": "a measured one from the Crystallography Open Database"}, "values": {"electron_mass_mₑ": 0.53, "electron_masses_by_direction_mₑ": {"at 7° from [10−1]": 0.49, "along b": 0.51, "along [101]": 0.59}, "electron_density_of_states_mass_mₑ": 0.52, "effective_density_of_conduction_states_at_300_K_per_cm3": 9.5e+18, "conduction_bottom_at": "Γ", "distance_to_the_next_conduction_band_eV": 1.31, "hole_mass_mₑ": 24, "hole_masses_by_direction_mₑ": {"along b": 17, "at 23° from the normal to the bc plane": 20, "at 15° from [10−1]": "over 50"}, "hole_density_of_states_mass_mₑ": 21, "effective_density_of_valence_states_at_300_K_per_cm3": 2.4e+21, "valence_top_at": "zone-boundary point k = (0.5, 0, 0)", "distance_to_the_next_valence_band_eV": 0.0}, "ground_state": {"method": "r²SCAN", "program": "dft", "energy_above_hull_meV_per_atom": 0, "magnetic_order": "none"}, "notes_on_the_results": {"notes": ["Holes, whose edge lies at the zone-boundary point k = (0.5, 0, 0): 17.1 mₑ along b, 20.1 at 23° from the normal to the bc plane and 53 at 15° from [10−1], with a harmonic mean of 23.6. Their density-of-states mass, with all bands and valleys, is 20.7 mₑ. At the edge's own wavevector, the next band lies 0.02 eV lower. Among the states within 0.1 eV of the edge, that vertical distance falls to zero.", "HSE06 puts the valence top near k = (0.29, 0.25, 0.36), so the holes' masses may differ from these."]}, "run_times": {"this_property": ["r²SCAN single point with band energies, 5 runs (32 atoms, 16 k-points): from 19 s (bands at 32 k-points) to 54 s (bands at 320 k-points) on 16 vCPUs (AMD EPYC), summing to 3.1 min.", "BoltzTraP2, band interpolation and Boltzmann transport (32 atoms, 15 bands, 354 irreducible k-points): 6 s on 4 vCPUs (AMD EPYC).", "Together these used 51 vCPU-minutes."]}}